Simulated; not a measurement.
{"formula": "Al2VO(BO3)2", "space_group": "R32", "property": "refractive index and optical absorption", "method": {"name": "r²SCAN+U by independent particles, moved to HSE06's gap, without excitons, local fields, phonons or spin–orbit coupling", "program": "dft", "known_error": "We have no test on magnets, and in our tests on 54 other crystals with direct gaps over 1.2 eV, it missed the refractive index measured below the gap by 3% on average."}, "notes": ["In a magnet one shift for all transitions is crude, and those within an ion's own shell, which colour many such crystals, are missing.", "The onsets share the error of HSE06's gap. In our tests on seven magnetic oxides of Ti or V, HSE06's gap was 0.9 to 2.2 eV wider than the measured one.", "The remaining notes are on the crystal's structure and ground state.", "In our tests on oxides, the gap in r²SCAN with a U missed measured ones by 0.5 eV on average, and was about as often too wide as too narrow.", "r²SCAN+U can choose the wrong magnetic order, or give one to a crystal that really has none."], "caution": "Some of these results are doubtful; see the notes after them.", "values": {"refractive_index_at_long_wavelengths": 1.6, "electronic_permittivity": 2.57, "refractive_index_at_589_nm": 1.62, "refractive_index_at_589_nm_by_polarisation": {"across c": 1.64, "along c": 1.57}, "birefringence_at_long_wavelengths": 0.065, "birefringence_at_589_nm": 0.068, "abbe_number": 55, "onset_of_direct_absorption_at_1_per_μm_eV": 5.17, "onset_above_band_gap_eV": 1.53, "onset_of_direct_absorption_at_10_per_μm_eV": 6.9, "direct_absorption_at_589_nm_per_μm": 0, "efficiency_of_an_ideal_solar_cell_0.5_μm_thick_by_direct_absorption_percent": 0.0}, "structure": {"cell": {"a": 4.676, "c": 22.91}, "sites": [["Al", "6c", 0, 0, 0.4269], ["V", "3a", 0, 0, 0], ["B", "6c", 0, 0, 0.2704], ["O", "3b", 0, 0, 0.5], ["O", "18f", 0.0063, 0.7102, 0.2713]], "relaxed_in": "r²SCAN+U (U = 1 eV on V)", "starting_structure": "a calculated one from the Open Quantum Materials Database"}, "ground_state": {"method": "r²SCAN+U", "program": "dft", "energy_above_hull_meV_per_atom": 89, "magnetic_order": "antiferromagnetic"}, "notes_on_the_results": {"notes": ["Every transition is moved up by 0.93 eV, which makes the least direct gap 3.64 eV, as in HSE06. That is also its band gap, to within 0.02 eV.", "The transition across r²SCAN+U's least direct gap is forbidden or nearly so: its Kane energy 2|p|²/m is under 0.01 eV. No transition at that point up to 3.0 eV higher has a mean Kane energy of 1 eV.", "Direct absorption that is under 1 per μm, but can still matter in a thick piece, begins at the least direct gap of 3.64 eV.", "Some polarisation reaches 1 per μm at 4.16 eV, but from 4.27 to 5.16 eV none does, and only at 5.20 eV do they all. By axis, it is first reached at 5.16 eV across c and 4.16 eV along c. In between, the strongest absorption falls back to 0.08 per μm, at 4.34 eV.", "Up to 11 eV, the mean ε₂, smoothed by 0.1 eV, has 5 peaks, of which the lowest in energy and the most prominent are 0.30 at 5.3 eV, 0.66 at 7.0 eV, 1.1 at 8.2 eV and 2.5 at 9.5 eV.", "The order of its spins splits polarisations that the given structure makes alike, so the spread of the onsets is unsure, and the birefringence may owe something to that order.", "A weaker band lies below the main absorption, and the onset at 1 per μm may be either's."]}, "run_times": {"this_property": ["HSE06 single point with band energies (24 atoms, 30 k-points, bands at 5 k-points, spin-polarised): 76 s on 16 vCPUs (AMD EPYC).", "r²SCAN+U single point with independent-particle optics, 2 runs (24 atoms, 128 k-points, spin-polarised): 35 s (1 k-point for the optics, 47 empty bands) and 23 min (76 empty bands, k·p interpolation between the k-points) on 16 vCPUs (AMD EPYC).", "Together these used 6.6 vCPU-hours."]}}